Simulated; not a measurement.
{"formula": "AsS", "space_group": "P2_12_12_1", "property": "refractive index and optical absorption", "method": {"name": "r²SCAN+rVV10 by independent particles, moved to HSE06's gap, without excitons, local fields, phonons or spin–orbit coupling", "program": "dft", "known_error": "In our tests on 54 crystals with direct gaps over 1.2 eV, it missed the refractive index measured below the gap by 3% on average, while Abbe numbers were about a quarter too high, and absorption near the edge was often only half the measured."}, "notes": ["Local fields would lower the index and the absorption most for light polarised perpendicular to its chains.", "The onsets share the error of HSE06's gap. In our tests on 150 semiconductors to which it gave 1 to 4 eV, HSE06 missed the measured gap by 0.3 eV on average, and was up to about 1 eV too narrow in ionic ones.", "The remaining notes are on the crystal's structure and ground state.", "The gap in r²SCAN+rVV10 is typically 20 to 30% too narrow, by our tests."], "caution": "The crystal's structure or ground state is in some doubt; see the notes after the results.", "values": {"refractive_index_at_long_wavelengths": 2.54, "electronic_permittivity": 6.44, "refractive_index_at_589_nm": 2.79, "refractive_index_at_589_nm_by_polarisation": {"along a": 2.97, "along b": 2.86, "along c": 2.52}, "birefringence_at_long_wavelengths": 0.287, "birefringence_at_589_nm": 0.45, "abbe_number": null, "onset_of_direct_absorption_at_1_per_μm_eV": 2.54, "onset_above_band_gap_eV": 0.11, "onset_of_direct_absorption_at_10_per_μm_eV": 2.84, "direct_absorption_at_589_nm_per_μm": 0, "efficiency_of_an_ideal_solar_cell_0.5_μm_thick_by_direct_absorption_percent": 11.4}, "measured": ["Measured on AsS (realgar, P21/c): refractive index 2.684 (at 589 nm, biaxial crystal).", "Measured on AsS (realgar, P21/c): refractive index 2.68 (at 589 nm, anisotropic crystal).", "Measured on AsS (realgar, P21/c): refractive index 2.68 (biaxial crystal).", "Measured on AsS (realgar, P21/c): refractive index 2.68 (at 589.6 nm).", "Measured on AsS (realgar, P21/c): size of the birefringence 0.166 (at 589 nm)."], "structure": {"cell": {"a": 5.505, "b": 8.375, "c": 9.6}, "sites": [["As", "4a", 0.152, 0.1911, 0.2017], ["As", "4a", 0.25, 0.7939, 0.2291], ["S", "4a", 0.2269, 0.0102, 0.3728], ["S", "4a", 0.2045, 0.6028, 0.3892]], "relaxed_in": "r²SCAN+rVV10", "starting_structure": "a calculated one from the Alexandria database"}, "ground_state": {"method": "r²SCAN+rVV10", "program": "dft", "energy_above_hull_meV_per_atom": 122, "magnetic_order": "none"}, "notes_on_the_results": {"notes": ["Every transition is moved up by 0.58 eV, which makes the least direct gap 2.48 eV, as in HSE06. The band gap in HSE06 is 2.43 eV, and without phonons nothing is absorbed between the two.", "The transition across r²SCAN+rVV10's least direct gap, at Γ, is weak: its Kane energy 2|p|²/m is 0.22 eV, as a mean over polarisations (0.67 along a, 0.00 along b and 0.00 along c). The first transition at that point whose mean Kane energy is 1 eV or more lies 1.17 eV higher.", "Some polarisation reaches 1 per μm at 2.49 eV, and at 2.59 eV all of them do, a spread of 0.10 eV. By axis, it is first reached at 2.49 eV along a, 2.59 eV along b and 2.59 eV along c.", "Up to 9 eV, the mean ε₂, smoothed by 0.1 eV, has peaks of 8.5 at 4.8 eV and 8.8 at 6.2 eV.", "The mean index rises by 0.3404 from 656 to 486 nm, for an Abbe number of 5.3, which doesn't count, since the crystal absorbs at or near those wavelengths.", "Sunlight (AM1.5G) offers 7.1 mA/cm² above the band gap of 2.43 eV, of which a film 500 nm thick on a mirror, with no reflection at its front, absorbs 5.8. With only the radiative loss of a perfect absorber with that gap, a film's efficiency would be 11.4%.", "The remaining notes are on the crystal's structure and ground state.", "The crystal's relaxation moved far from the starting structure.", "The crystal lies 122 meV per atom above another structure of this formula, a measured one (COD 4102905) in space group P2_1/c, made of separate As₄S₄ molecules."]}, "run_times": {"this_property": ["HSE06 single point with band energies (16 atoms, 24 k-points, bands at 7 k-points): 37 s on 16 vCPUs (AMD EPYC).", "r²SCAN+rVV10 single point with independent-particle optics (16 atoms, 54 k-points, 163 bands, k·p interpolation between the k-points): 2.1 min on 4 vCPUs (AMD EPYC).", "r²SCAN+rVV10 single point with independent-particle optics (16 atoms, 54 k-points, 1 k-point for the optics, 30 empty bands): 90 s on 4 vCPUs (AMD EPYC).", "Together these used 24 vCPU-minutes."]}}